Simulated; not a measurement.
{"formula": "CsRb2AgS2", "space_group": "Pnnm", "property": "orbital make-up of the electronic states", "method": {"name": "r²SCAN+rVV10, with Löwdin's projections of the states", "program": "our DFT code", "known_error": "In our tests on 61 crystals, our DFT code and VASP agreed within 0.05 eV on a centre and 1 point on a share nine times in ten, but another choice of orbitals often changes a share by 10 to 60% of itself, and typically moves a centre by 0.1 eV, or by 0.3 for an early metal's d and 0.7 for a metal's p."}, "notes": ["Our DFT code projects the states on free atoms' orbitals, made orthogonal by Löwdin's method, and our own script averages over energy, so counts and shares are approximate.", "A shell's centre is the mean energy of the middle 80% of its filled states, over all its element's atoms, and its marks are the means around their 10% and 90% points. Its count includes its share of the bonds, so a formally empty shell has one too.", "Energies are from the valence-band top, and states are counted down to −12 eV, or −17 for Cs 5p, Rb 4p and S 3p. A shell may have gaps between its marks, so its centre is a mean and needn't be a level. Weight in a distant band can pull a mark far out, and the centre too.", "The shares of the highest filled and the lowest empty state are means over any states that are degenerate with them. Those within 0.3 eV can differ, since a flatter band nearby can outweigh that state.", "The empty d shell of Cs isn't projected on, so the other atoms' shares take in part of that weight.", "These states are calculated without spin–orbit coupling, which would split Cs 5p and Rb 4p.", "The remaining notes are on the crystal's structure and ground state.", "r²SCAN+rVV10 puts Cu's and Ag's filled d levels too high, so such a compound's gap is typically 0.6 to 1.1 eV too narrow, and can close."], "caution": "Some of these results are doubtful; see the notes after them.", "structure": {"cell": {"a": 8.245, "b": 8.242, "c": 5.927}, "sites": [["Cs", "2a", 0, 0, 0], ["Rb", "4g", 0.3844, 0.2396, 0], ["Ag", "2c", 0, 0.5, 0], ["S", "4g", 0.2541, 0.6257, 0]], "relaxed_in": "r²SCAN+rVV10", "starting_structure": "a calculated one from the Alexandria database"}, "values": {"filled_shells": {"Cs 5p": {"electrons_per_atom": 6.0, "centre_eV": -8.48, "lower_mark_eV": -8.7, "upper_mark_eV": -8.4}, "Rb 4p": {"electrons_per_atom": 6.0, "centre_eV": -10.66, "lower_mark_eV": -11.2, "upper_mark_eV": -10.2}, "Ag 4d": {"electrons_per_atom": 9.8, "centre_eV": -3.33, "lower_mark_eV": -4.0, "upper_mark_eV": -2.1}, "S 3p": {"electrons_per_atom": 5.3, "centre_eV": -0.86, "lower_mark_eV": -2.8, "upper_mark_eV": -0.1}}, "shares_within_0.3_eV_of_the_valence_band_top_percent": {"S 3p": 82, "Ag 4d": 11, "the rest": 6}, "shares_within_0.3_eV_of_the_conduction_band_bottom_percent": {"S 3p": 15, "Ag 4d": 7, "the rest": 78}, "shares_of_the_highest_filled_state_percent": {"S 3p": 84, "Ag 4d": 11, "the rest": 5}, "shares_of_the_lowest_empty_state_percent": {"S 3p": 13, "Ag 4d": 8, "the rest": 79}}, "ground_state": {"method": "r²SCAN+rVV10", "program": "our DFT code", "energy_above_hull_meV_per_atom": 0, "magnetic_order": "none"}, "notes_on_the_results": {"notes": ["The highest energy at which Cs 5p holds most of the states is −8.34 eV, and the next band begins 4.15 eV above that. The highest energy at which Rb 4p holds most of the states is −10.04 eV, and the next band begins 1.40 eV above that.", "The rest of the states lies in shells that aren't named, such as most elements' outer s, or in no orbital, as between the atoms. At the conduction-band bottom it is so large that the named shells are a poor description. Most metals' empty p shells aren't projected on, so their neighbours' counts and shares take in part of that weight."]}, "run_times": {"this_property": ["Our DFT code, r²SCAN+rVV10 single point with density of states (12 atoms, 45 k-points, 490-point k-mesh for the density of states): 34 s on 16 vCPUs (Intel Xeon)."]}}